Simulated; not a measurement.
{"formula": "Ba2AgAl3", "space_group": "Cm", "property": "electric field gradients and quadrupole couplings", "method": {"name": "r²SCAN", "program": "dft", "known_error": "In our tests on 74 crystals, 83 quadrupole couplings of various elements lay typically 10% from the measured ones, and within 25% four times in five, though small ones can be far off."}, "notes": ["The gradients are for atoms at rest. Vzz is the tensor's principal value of largest size. A coupling is the size of eQVzz/h, for the isotope's tabulated quadrupole moment Q (Stone, IAEA, INDC(NDS)-0833, 2021). A site's number counts its element's sites in the structure's order."], "caution": "Some of these results are doubtful; see the notes after them.", "values": {"sites": {"Ba1": {"Vzz_1e21_V_per_m2": 6.26, "asymmetry": 0.06, "isotope": "137Ba", "quadrupole_coupling_size_MHz": 35.7, "highest_NQR_line_MHz": 17.9}, "Ba2": {"Vzz_1e21_V_per_m2": 8.27, "asymmetry": 0.38, "isotope": "137Ba", "quadrupole_coupling_size_MHz": 47.2, "highest_NQR_line_MHz": 24.2}, "Ag": {"Vzz_1e21_V_per_m2": 9.97, "asymmetry": 0.36}, "Al1": {"Vzz_1e21_V_per_m2": 0.49, "asymmetry": 0.84, "Vzz_axis": "at 89° to its shortest bond (to Ag)", "isotope": "27Al", "quadrupole_coupling_size_MHz": 1.73, "highest_NQR_line_MHz": 0.47}, "Al2": {"Vzz_1e21_V_per_m2": 0.42, "asymmetry": 0.32, "Vzz_axis": "along b", "isotope": "27Al", "quadrupole_coupling_size_MHz": 1.49, "highest_NQR_line_MHz": 0.437}, "Al3": {"Vzz_1e21_V_per_m2": 1.27, "asymmetry": 0.62, "Vzz_axis": "at 83° to its shortest bond (to Al)", "isotope": "27Al", "quadrupole_coupling_size_MHz": 4.51, "highest_NQR_line_MHz": 1.27}}}, "structure": {"cell": {"a": 11.986, "b": 4.542, "c": 8.205, "beta": 128.13}, "sites": [["Ba", "2a", 0, 0, 0], ["Ba", "2a", 0.1243, 0, 0.6773], ["Ag", "2a", 0.3363, 0, 0.4795], ["Al", "2a", 0.4262, 0, 0.2532], ["Al", "2a", 0.7088, 0, 0.4307], ["Al", "2a", 0.7824, 0, 0.1723]], "relaxed_in": "r²SCAN", "starting_structure": "a guess, made by putting other elements into a known structure and scaling its cell"}, "ground_state": {"method": "r²SCAN", "program": "dft", "energy_above_hull_meV_per_atom": 46, "magnetic_order": "none"}, "notes_on_the_results": {"notes": ["By Löwdin's projections, Al1's p orbital along the axis of Vzz holds 0.78 electrons, and the two across it 0.79 each on average; Al2's p orbital along the axis of Vzz holds 0.78 electrons, and the two across it 0.79 each on average; Al3's p orbital along the axis of Vzz holds 0.78 electrons, and the two across it 0.77 each on average. These counts move charge from anions to cations, so they compare only between sites with like neighbours, and to about 0.03 electron. In our tests an imbalance of under 0.2 electron followed the gradient poorly.", "At Ba1, Ba2 and Ag, a coarser mesh of k-points may change the gradient by up to a quarter, or by 0.04 × 10²¹ V/m² where it is small.", "Where the asymmetry is near 1, Vzz's sign and axis say little.", "The remaining notes are on the crystal's structure and ground state.", "The crystal's relaxation moved far from the starting structure."]}, "run_times": {"this_property": ["r²SCAN single point with electric field gradients, 2 runs (6 atoms): 12 s (1,080 k-points) and 28 s (2,430 k-points) on 16 vCPUs (AMD EPYC).", "r²SCAN single point (6 atoms, 576 k-points): 34 s on 4 vCPUs (AMD EPYC).", "Together these used 13 vCPU-minutes."]}}